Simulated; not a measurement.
{"formula": "CaBiS2Cl", "space_group": "C2/m", "property": "band gap", "method": {"name": "HSE06, without phonons or spin–orbit coupling, but for the values that name the coupling", "program": "dft", "known_error": "In our tests on 56 compounds of Tl, Pb or Bi, HSE06 without spin–orbit coupling missed the measured gap by 0.5 eV on average, and was usually too wide."}, "notes": ["The change that spin–orbit coupling makes to the gap is from HSE06 made self-consistent with it.", "In our tests on 16 gaps under 4 eV, HSE06 with the coupling was 0.2 eV narrower than measured on average, and it can be 1 eV narrower in an ionic crystal.", "Coordinates of k are in the reciprocal axes of the conventional cell."], "values": {"band_gap_eV": 2.81, "gap_type": "indirect", "valence_top_at": "zone-boundary point k = (0, 0, 0.5)", "conduction_bottom_at": "zone-boundary point k = (1, 0, 0)", "least_direct_gap_eV": 3.07, "least_direct_gap_at": "Γ", "band_gap_with_spin_orbit_eV": 2.31, "least_direct_gap_with_spin_orbit_eV": 2.45}, "structure": {"cell": {"a": 13.199, "b": 3.992, "c": 9.893, "beta": 92.29}, "sites": [["Ca", "2a", 0, 0, 0], ["Ca", "2c", 0, 0, 0.5], ["Bi", "4i", 0.2748, 0, 0.3078], ["S", "4i", 0.0981, 0, 0.7522], ["S", "4i", 0.3566, 0, 0.552], ["Cl", "4i", 0.372, 0, 0.9123]], "relaxed_in": "r²SCAN+rVV10", "starting_structure": "a calculated one, made by putting other elements into a structure from the Materials Project or the Crystallography Open Database and relaxing it with the learned potential PET-OMat"}, "ground_state": {"method": "r²SCAN+rVV10", "program": "dft", "energy_above_hull_meV_per_atom": 21, "band_gap_eV": 2.36, "band_gap_with_spin_orbit_eV": 1.86, "magnetic_order": "none"}, "run_times": {"this_property": ["HSE06 single point (10 atoms, 48 k-points): 8 s on 16 vCPUs (AMD EPYC).", "HSE06 single point with band energies (10 atoms, 25 k-points, bands at 2 k-points): 12 s on 16 vCPUs (Intel Xeon).", "HSE06+SOC single point with band energies (10 atoms, 25 k-points, bands at 2 k-points): 42 s on 16 vCPUs (AMD EPYC).", "Together these used 17 vCPU-minutes."]}}